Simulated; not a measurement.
{"property": "core-level binding energies and their shifts (XPS)", "surface": "hydroxylated monoclinic HfO₂(-111), with 2.3 terminal OH and 2.3 bridging OH per nm²", "species": "What this step leaves on the surface.", "step": "Neutral ligand's displacement, on hydroxylated monoclinic HfO₂(-111), with 2.3 terminal OH and 2.3 bridging OH per nm²: a surface O displaces CO from Ni(CO)₄", "equation": "Ni(CO)₄ → Ni(CO)₃* + CO", "notation": "A star marks what is bound to the surface. CO is carbonyl.", "molecules": ["Ni(CO)₄, tetracarbonylnickel", "CO, carbon monoxide"], "structure_from": "r²SCAN+rVV10 in our DFT code relaxed it, after a search with a learned potential. In that functional the step's energy is +0.18 eV, where a negative one is downhill. That doesn't show that the step occurs, and the product may have lower forms.", "series": ["Core levels after a step on several surfaces: a surface X displaces CO from Ni(CO)₄, changing the surface"], "slab": "The slab was cut from the bulk crystal, with 3 trilayers, of which the lowest is held. Water was split on it, at places that were sought with the learned potential PET-MAD and ranked in r²SCAN+rVV10. Its back has the same ending, which is held too. Here its cell has 81 O, 36 Hf, 12 H, Ni and 3 C in all, on 1.31 nm², which makes 0.76 of the added species per nm². A terminal OH can lean over to bridge two Hf at almost no change of energy, so an adsorbate can move it. On the like face of ZrO₂ every OH is bridging.", "definition": "A binding energy is the energy that takes one electron out of that atom's core shell, with the other electrons relaxed and the nuclei held, as in the main line of an X-ray photoelectron spectrum (XPS). It counts from the clean face's vacuum level, with the substrate's own lines held where they are on the clean face, as spectra are aligned in practice. A measured spectrum counts from the sample's Fermi level, and so lies several eV lower, so it's the distances between the lines here, the substrate's included, that compare with one. A shift is this line less the other, so that a positive one is a higher binding energy. Its initial-state part is the change in the depth of the shell's Kohn–Sham level without a hole, and its final-state part is the rest, which is negative where the hole is better screened. Satellites, multiplets and vibrations are left out.", "method": "Plane-wave PAW DFT in VASP 6.6.1, in r²SCAN, HSE06 and PBEsol, all on that one structure, with a cutoff of 450 eV, real-space projectors, Gaussian smearing of 0.05 eV, the Γ point, and the Coulomb kernel cut off across the vacuum. The PAW files are O, Hf_sv_GW, H, Ni and C. Each energy is the difference of two self-consistent total energies, with and without the hole (ΔSCF). The hole is spherical and has no spin, and the rest of the core is frozen. The runs have no spin. The electron leaves the slab. Our own classical correction turns the thin slab, with a hole in every cell, into a thick solid with one hole. It treats the hole as a charge in a layered dielectric (after Komsa and Pasquarello, Phys. Rev. Lett. 110, 095505, 2013), whose permittivity is the slab's own answer to a field in r²SCAN. With a hole the bands' fillings are held, with few or no empty bands, so VASP's warnings of too few bands and of their order are expected. The energy is minimised until a step gains under 3 meV, or for at most 16 steps (twice, if those still gain over 30), in PBEsol from the ground state's orbitals, and then in each other functional from the last one's. That aims at the state which grows out of the ground state, though where the hole pulls an empty level down, electrons can drift into it. Charges are Bader's, from critic2, and count the hole's own. They're only a rough guide to a shift, since a hole makes its atom's basin swell, and the border between two atoms of one element moves easily. So a species' gain of Bader electrons overstates what the hole draws from the slab, most of all where its atom is bonded to the surface. A bond here is a distance within about 0.4 Å of the sum of two covalent radii.", "scale": "The calculation gives only differences, so each functional is made to match one measured line of each element, which no shift depends on: Ni 2p3/2 at 852.8 eV from the Fermi level in NiAl (as given by Hsu et al., 1988), with HSE06 made to match r²SCAN on Ni(CO)4 gas instead; C 1s at 290.84 eV in CH4 gas (as given by Wang and Chong, 2025); O 1s at 539.9 eV in H2O gas (as given by Ozaki et al., 2016); Hf 4f7/2 at 14.2 eV from the Fermi level in hafnium (as given by the X-Ray Data Booklet), with HSE06 made to match r²SCAN on HfCl4 gas instead. ", "known_errors": "Our lab check was on OH, water and small molecules on oxides, half of them on TiO₂. r²SCAN missed 14 measured shifts between two lines of one element in one sample by 0.30 eV on average, or 11% of their mean size (HSE06 by 0.31 eV and PBEsol by 0.29 eV), and by 1.1 at most, and had the right sign in 14 of the 14 of 0.2 eV or more. It missed 4 distances between lines of unlike elements by 0.34 eV on average, or 0.16% (HSE06 by 0.26 eV and PBEsol by 0.53 eV), and by 0.5 at most. That met our own marks. It had no case like this one, with such a species on this sort of substrate, so these values' errors may be larger. A transition metal's own line in a compound is less sure: r²SCAN missed 6 measured shifts of Ti, Cr, Fe and Co between gases by 0.45 eV on average, or 18% (HSE06 by 0.30 eV). The scale of Ni and Hf is set in a metallic crystal, and carries over to other materials less well. On such scales r²SCAN's binding energies of gases were off from measurements by -0.1 to +0.1 eV for Sn, -1.2 to -0.3 eV for Ti, -1.1 to -0.3 eV for Cr, +0.3 to +0.4 eV for Fe and +0.2 to +0.9 eV for Co (at most 0.3%), and no other element was tested. A distance between such a line and another element's has that error too, and shifts between like compounds should be surer. On the molecules by which we chose the PAW files, r²SCAN's shifts differed on average from those of all-electron PySCF, whose whole core relaxes, by 0.08 eV for Ni (8%; 3 molecules; 0.23 eV in the final-state part alone), 0.05 eV for C (1%; 10 molecules; 0.03 eV in the final-state part alone), 0.03 eV for O (2%; 8 molecules; 0.05 eV in the final-state part alone) and 0.04 eV for Hf (2%; 3 molecules; 0.25 eV in the final-state part alone). In tests on a few insulators and semiconductors, a line moved by 0.03 eV on average and 0.16 at most with the holes twice as far apart, at the same coverage (21 holes, in PBEsol); by 0.03 eV on average and 0.10 at most with a thicker slab (9 holes, in PBEsol); by 0.01 eV on average and 0.08 at most with a finer k-mesh (15 holes, in PBEsol); by 0.03 eV on average and 0.13 at most with a cutoff of 600 eV and exact projectors (9 holes, in r²SCAN). Between our thin slabs of one compound, the distance of the substrate's own lines from each other varies by up to about 0.4 eV (0.7 in SrTiO₃). No shift of a surface species from a free molecule was checked against measurements, and such a one also has the error of the face's vacuum level. The lines are for this coverage, and include the field of the species in the other cells. In three PBEsol tests outside metals, a quarter of the coverage moved a line by 0.14 to 0.37 eV, or 14 to 27% of the species' change to the vacuum level. A line also depends on its structure: bonds 0.02 Å shorter moved one molecule's Hf 4f by 0.22 eV.", "substrate": {"about": "Its own lines are of a hole on one atom near the clean slab's middle, which is only 5 Å under its outermost atoms, moved by their initial-state shifts to the mean of that element's atoms there.", "binding_energy_eV": {"Hf 4f7/2": {"r²SCAN": 21.33, "HSE06": 21.31, "PBEsol": 20.97}, "O 1s": {"r²SCAN": 535.2, "HSE06": 535.2, "PBEsol": 535.35}}, "standard_deviation_of_those_atoms'_levels_in_r²SCAN_eV": {"Hf": 0.05, "O": 0.21}, "electronic_permittivity_in_the_slab's_middle_in_r²SCAN": 4.5, "change_of_the_vacuum_level_from_the_clean_face's_in_r²SCAN_eV": 0.3}, "lines": [{"line": "Ni 2p3/2", "atom": "Ni1", "which_is": "Ni in C3NiO3, bonded to 3 C, and to O of the surface", "atoms_like_it_with_itself": 1, "bond_lengths_ang": {"C": [1.76, 1.79, 1.79], "surface O": [2.02]}, "height_over_the_clean_face's_outermost_heavy_atom_ang": 0.8, "binding_energy_eV": {"r²SCAN": 859.82, "HSE06": 859.87, "PBEsol": 859.76}, "shifts": [{"from": "free Ni(CO)4's Ni bonded to 4 C", "eV": {"r²SCAN": -2.0, "HSE06": -1.95, "PBEsol": -2.02}, "initial-state_part_in_r²SCAN_eV": -0.9, "final-state_part_in_r²SCAN_eV": -1.1}], "in_r²SCAN": {"bader_charge_without_and_with_the_hole_e": [0.53, 0.65], "species'_gain_of_bader_electrons_with_the_hole": 0.19, "correction_for_the_hole's_images_already_included_eV": 2.72}}, {"line": "C 1s", "atom": "C2", "which_is": "C in C3NiO3, bonded to O and Ni, and to Hf of the surface", "atoms_like_it_with_itself": 1, "bond_lengths_ang": {"O": [1.15], "Ni": [1.76], "surface Hf": [2.9]}, "height_over_the_clean_face's_outermost_heavy_atom_ang": 1.2, "doubt": "Its energy was slow to settle, probably as electrons drifted into a level that the hole pulls down. So every functional's value may include some or all of that transfer, and a measured line may be split, or lie higher. ", "binding_energy_eV": {"r²SCAN": 292.3, "HSE06": 292.71, "PBEsol": 292.31}, "shifts": [{"from": "free Ni(CO)4's C bonded to O and Ni", "eV": {"r²SCAN": -1.72, "HSE06": -1.66, "PBEsol": -1.71}, "initial-state_part_in_r²SCAN_eV": -0.32, "final-state_part_in_r²SCAN_eV": -1.4}], "in_r²SCAN": {"bader_charge_without_and_with_the_hole_e": [0.87, 0.38], "species'_gain_of_bader_electrons_with_the_hole": 0.23, "correction_for_the_hole's_images_already_included_eV": 2.7}}, {"line": "O 1s", "atom": "O3", "which_is": "O in C3NiO3, bonded to C", "atoms_like_it_with_itself": 3, "bond_lengths_ang": {"C": [1.14]}, "height_over_the_clean_face's_outermost_heavy_atom_ang": 2.1, "binding_energy_eV": {"r²SCAN": 538.67, "HSE06": 538.78, "PBEsol": 538.67}, "shifts": [{"from": "the substrate's own line", "eV": {"r²SCAN": 3.47, "HSE06": 3.58, "PBEsol": 3.33}, "initial-state_part_in_r²SCAN_eV": 2.5, "final-state_part_in_r²SCAN_eV": 0.97}, {"from": "free Ni(CO)4's O bonded to C", "eV": {"r²SCAN": -1.61, "HSE06": -1.52, "PBEsol": -1.64}, "initial-state_part_in_r²SCAN_eV": -0.42, "final-state_part_in_r²SCAN_eV": -1.19}], "in_r²SCAN": {"bader_charge_without_and_with_the_hole_e": [-1.14, -0.67], "species'_gain_of_bader_electrons_with_the_hole": 0.21, "range_of_the_like_atoms'_initial-state_shifts_from_this_one_eV": [-0.09, 0.02], "correction_for_the_hole's_images_already_included_eV": 2.76}}, {"line": "C 1s", "atom": "C4", "which_is": "C in C3NiO3, bonded to O and Ni", "atoms_like_it_with_itself": 2, "bond_lengths_ang": {"O": [1.14], "Ni": [1.79]}, "height_over_the_clean_face's_outermost_heavy_atom_ang": 1.5, "doubt": "Its energy was slow to settle, probably as electrons drifted into a level that the hole pulls down. So every functional's value may include some or all of that transfer, and a measured line may be split, or lie higher. ", "binding_energy_eV": {"r²SCAN": 292.37, "HSE06": 292.83, "PBEsol": 292.36}, "shifts": [{"from": "free Ni(CO)4's C bonded to O and Ni", "eV": {"r²SCAN": -1.64, "HSE06": -1.55, "PBEsol": -1.65}, "initial-state_part_in_r²SCAN_eV": -0.42, "final-state_part_in_r²SCAN_eV": -1.22}], "in_r²SCAN": {"bader_charge_without_and_with_the_hole_e": [0.97, 0.47], "species'_gain_of_bader_electrons_with_the_hole": 0.22, "correction_for_the_hole's_images_already_included_eV": 2.72}}, {"line": "Hf 4f7/2", "atom": "Hf5", "which_is": "surface Hf bonded to 6 O, and to C of the species", "atoms_like_it_with_itself": 1, "bond_lengths_ang": {"O": [2.01, 2.05, 2.13, 2.14, 2.15, 2.29], "species C": [2.9]}, "height_over_the_clean_face's_outermost_heavy_atom_ang": -1.6, "doubt": "Its energy was slow to settle, probably as electrons drifted into a level that the hole pulls down. So every functional's value may include some or all of that transfer, and a measured line may be split, or lie higher. ", "binding_energy_eV": {"r²SCAN": 21.47, "HSE06": 21.48, "PBEsol": 21.11}, "shifts": [{"from": "the substrate's own line", "eV": {"r²SCAN": 0.15, "HSE06": 0.18, "PBEsol": 0.13}, "initial-state_part_in_r²SCAN_eV": 0.16, "final-state_part_in_r²SCAN_eV": -0.01}], "in_r²SCAN": {"bader_charge_without_and_with_the_hole_e": [2.62, 2.71], "correction_for_the_hole's_images_already_included_eV": 2.36}}, {"line": "O 1s", "atom": "O6", "which_is": "surface O bonded to 3 Hf, and to Ni of the species", "atoms_like_it_with_itself": 1, "bond_lengths_ang": {"Hf": [2.1, 2.14, 2.29], "species Ni": [2.02]}, "height_over_the_clean_face's_outermost_heavy_atom_ang": -1.2, "binding_energy_eV": {"r²SCAN": 535.57, "HSE06": 535.52, "PBEsol": 535.73}, "shifts": [{"from": "the substrate's own line", "eV": {"r²SCAN": 0.37, "HSE06": 0.32, "PBEsol": 0.38}, "initial-state_part_in_r²SCAN_eV": 0.42, "final-state_part_in_r²SCAN_eV": -0.05}], "in_r²SCAN": {"bader_charge_without_and_with_the_hole_e": [-1.31, -0.82], "correction_for_the_hole's_images_already_included_eV": 2.39}}], "agreement_of_the_functionals": {"shifts_whose_sign_they_agree_on": 7, "shifts_whose_sign_they_disagree_on": 0, "their_mean_span": "0.10 eV, or 6% of the shifts' mean size"}, "clean_face's_top_atoms'_binding_energies_in_r²SCAN_eV": ["O bonded to H and Hf, 0.0 Å deep: 535.96", "Hf bonded to 7 O, 1.9 Å deep: 21.28", "Hf bonded to 7 O, 2.2 Å deep: 21.59", "O bonded to H and 2 Hf, 0.6 Å deep: 536.22", "O bonded to 3 Hf, 1.3 Å deep: 534.75", "O bonded to 3 Hf, 1.2 Å deep: 535.15", "Hf bonded to 6 O, 1.9 Å deep: 21.52", "O bonded to 4 Hf, 2.8 Å deep: 535.51", "O bonded to 3 Hf, 2.0 Å deep: 534.75", "O bonded to 3 Hf, 1.7 Å deep: 535.11", "O bonded to 3 Hf, 3.2 Å deep: 535.19"], "structure": {"about": "In Å, with z along the outward normal. The atoms with lines are numbered, and the rest of the species and the slab's nearest atoms follow.", "cell_ang": [[11.87, 0.0, 0.0], [-4.945, 11.033, 0.0], [0.0, 0.0, 24.0]], "atoms": ["Ni1 0.00 0.00 0.00", "C2 0.29 -1.70 0.36", "O3 2.09 1.60 1.28", "C4 1.33 1.01 0.66", "Hf5 0.89 -1.53 -2.46", "O6 -0.23 0.41 -1.97", "C -1.53 0.37 0.86", "O -2.43 0.54 1.54", "O 0.39 -2.70 0.93", "O 1.87 -2.45 -3.96", "O 2.11 0.09 -2.79", "Hf -2.02 0.38 -3.06", "O 2.61 -2.30 -1.47", "O -0.91 -1.43 -3.61", "Hf 1.05 1.93 -2.74", "O -0.06 -3.44 -2.18", "H -1.65 -3.68 -0.24", "O -1.03 2.35 -3.48", "H 3.11 -1.55 -1.04", "H -2.53 2.18 -1.08", "O -3.05 1.42 -1.47", "O 3.86 0.01 -0.82", "O 1.10 1.71 -4.70", "Hf 3.62 -3.31 -3.05", "H 4.63 -0.01 -0.26", "Hf -2.13 -3.06 -2.74", "O -2.41 -3.64 -0.82", "O -3.22 -1.21 -2.55", "H -0.99 3.63 -0.27", "O 0.77 -0.89 -5.93", "O -1.70 0.49 -5.20"]}, "run_times": ["the ground state of a slab in VASP, in PBEsol and then r²SCAN and then HSE06, with its answer to a field (133 atoms): 4,331 s on 16 vCPUs (AMD EPYC).", "a core hole of a slab in VASP, in PBEsol and then r²SCAN and then HSE06, 6 runs (133 atoms): 1,714 to 3,121 s each on 16 vCPUs (AMD EPYC, Intel Xeon)."]}